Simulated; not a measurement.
{"formula": "C16H12Br2N4O2", "space_group": "P-1", "property": "relaxed structure and formation energy", "method": {"name": "r²SCAN+rVV10", "program": "dft", "known_error": "On molecular and organic crystals with hydrogen in our tests, none with a Hubbard U, it put 14 formation energies 0.1 eV per atom below their measured enthalpies, and made volumes 5% too small, on average. Its competing phases and elements may have used any of our builds. Put on one zero, their energies agreed within 0.13 meV per atom in nine of ten, but about one magnetic run in fifty ended in another state."}, "notes": ["The hull is built from a list of measured and predicted phases of these elements, in the same method. Most of those were relaxed by a learned potential and then loosely by DFT, which in a few left the potential's cell as it was.", "The formation energy leaves out zero-point energy, which matters with so much hydrogen.", "The cohesive energy is relative to free atoms, and not to free molecules.", "An organic compound can lie far above the hull and still keep, since its bonds change only over high barriers.", "The groups are judged by their atoms' distances, and leave out bonds to metals.", "A label such as C1 counts that element's sites, in the structure's order.", "The formation energy is relative to graphite, H₂ molecules, O₂ molecules, N₂ molecules and solid Br₂.", "Our list of phases has no other structure of this formula, so none was compared."], "caution": "Some of these results are doubtful; see the notes after them.", "structure": {"cell": {"a": 8.936, "b": 9.992, "c": 10.432, "alpha": 73.9, "beta": 70.6, "gamma": 64.52}, "sites": [["C", "2i", 0.0051, 0.2328, 0.268], ["C", "2i", 0.0318, 0.0998, 0.2299], ["C", "2i", 0.0672, 0.9844, 0.6891], ["C", "2i", 0.0648, 0.3582, 0.7072], ["C", "2i", 0.1023, 0.3829, 0.8153], ["C", "2i", 0.1223, 0.7209, 0.6157], ["C", "2i", 0.1894, 0.9298, 0.5744], ["C", "2i", 0.1937, 0.314, 0.5885], ["C", "2i", 0.2671, 0.3675, 0.8054], ["C", "2i", 0.297, 0.9125, 0.9476], ["C", "2i", 0.3177, 0.7859, 0.9017], ["C", "2i", 0.3591, 0.2984, 0.5815], ["C", "2i", 0.3994, 0.3236, 0.689], ["C", "2i", 0.4114, 0.9851, 0.8799], ["C", "2i", 0.4536, 0.7353, 0.7913], ["C", "2i", 0.4589, 0.0728, 0.2305], ["H", "2i", 0.0022, 0.4161, 0.9066], ["H", "2i", 0.0471, 0.0892, 0.7152], ["H", "2i", 0.0828, 0.2978, 0.2074], ["H", "2i", 0.1468, 0.6187, 0.5817], ["H", "2i", 0.2694, 0.9914, 0.5091], ["H", "2i", 0.2609, 0.2596, 0.4082], ["H", "2i", 0.2311, 0.7274, 0.9535], ["H", "2i", 0.3581, 0.7355, 0.4016], ["H", "2i", 0.3988, 0.0835, 0.9131], ["H", "2i", 0.3672, 0.0195, 0.285], ["H", "2i", 0.4594, 0.2645, 0.4905], ["H", "2i", 0.4754, 0.6353, 0.7544], ["O", "2i", 0.1563, 0.2869, 0.4866], ["O", "2i", 0.4421, 0.6956, 0.3143], ["N", "2i", 0.1589, 0.9583, 0.0625], ["N", "2i", 0.1645, 0.0563, 0.1121], ["N", "2i", 0.2177, 0.8006, 0.5381], ["N", "2i", 0.4364, 0.1954, 0.2748], ["Br", "2i", 0.1623, 0.6165, 0.2795], ["Br", "2i", 0.3187, 0.402, 0.9529]], "relaxed_in": "r²SCAN+rVV10", "before_relaxation": {"source": "a measured one from the Crystallography Open Database", "space_group": "P-1", "cell": {"a": 9.028, "b": 10.265, "c": 10.601, "alpha": 75.2, "beta": 70.94, "gamma": 64.12}, "sites": [["C", "2i", 0.0043, 0.2306, 0.2668], ["C", "2i", 0.0334, 0.0999, 0.2302], ["C", "2i", 0.0601, 0.9818, 0.6896], ["C", "2i", 0.0708, 0.3586, 0.7057], ["C", "2i", 0.107, 0.3843, 0.8124], ["C", "2i", 0.1204, 0.7229, 0.6181], ["C", "2i", 0.1803, 0.9267, 0.5762], ["C", "2i", 0.1989, 0.3142, 0.5898], ["C", "2i", 0.2698, 0.3688, 0.8036], ["C", "2i", 0.297, 0.9111, 0.948], ["C", "2i", 0.3203, 0.785, 0.9059], ["C", "2i", 0.3618, 0.2996, 0.5828], ["C", "2i", 0.4004, 0.3259, 0.6886], ["C", "2i", 0.4033, 0.9842, 0.8782], ["C", "2i", 0.4524, 0.735, 0.795], ["C", "2i", 0.4692, 0.0734, 0.2318], ["H", "2i", 0.0216, 0.4119, 0.89], ["H", "2i", 0.0424, 0.0705, 0.7115], ["H", "2i", 0.0671, 0.2861, 0.2152], ["H", "2i", 0.1407, 0.6344, 0.5942], ["H", "2i", 0.2426, 0.9814, 0.5216], ["H", "2i", 0.2465, 0.2635, 0.426], ["H", "2i", 0.2492, 0.735, 0.9508], ["H", "2i", 0.375, 0.727, 0.3819], ["H", "2i", 0.3896, 0.0695, 0.9044], ["H", "2i", 0.3978, 0.0242, 0.2792], ["H", "2i", 0.4474, 0.2716, 0.5054], ["H", "2i", 0.469, 0.6496, 0.7674], ["O", "2i", 0.1616, 0.2855, 0.4886], ["O", "2i", 0.4421, 0.6911, 0.3143], ["N", "2i", 0.1608, 0.9572, 0.0655], ["N", "2i", 0.165, 0.0555, 0.1107], ["N", "2i", 0.2128, 0.7989, 0.5398], ["N", "2i", 0.4428, 0.1963, 0.2741], ["Br", "2i", 0.1542, 0.6162, 0.2816], ["Br", "2i", 0.3185, 0.4028, 0.9502]]}}, "values": {"formation_energy_eV_per_atom": -0.038, "energy_above_hull_meV_per_atom": 353, "cohesive_energy_eV_per_atom": 5.02, "band_gap_eV": 1.18, "gap_is_direct": false, "least_direct_gap_eV": 1.2, "density_g_per_cm3": 1.92, "volume_Å3_per_atom": 10.88, "magnetic_order": "none", "covalent_groups_of_non_metals_per_formula_unit": {"C10H8N4": 1, "C6H4Br2O2": 1}, "dimensions_of_bonding": 0, "is_polar": false, "nearest_neighbours_Å": {"H–O": 1.01, "C–H": 1.08, "N–N": 1.25, "C–O": 1.33, "C–N": 1.34, "C–C": 1.38, "C–Br": 1.9}, "neighbours": {"C1, C3, C5, C11, C12 and C14": "1 H at 1.08 Å and 2 C at 1.38 to 1.40 Å (C–C–C 118 to 122°)", "C2 and C10": "2 C at 1.39 to 1.40 Å and 1 N at 1.41 to 1.42 Å", "C4 and C9": "2 C at 1.38 to 1.40 Å (121° apart) and 1 Br at 1.90 Å", "C6, C7, C15 and C16": "1 H at 1.08 to 1.09 Å, 1 N at 1.34 Å and 1 C at 1.38 to 1.39 Å (N–C–C 122 to 124°)", "C8 and C13": "1 O at 1.33 to 1.34 Å and 2 C at 1.40 Å", "H1, H2, H3, H4, H5, H7, H9, H10, H11 and H12": "1 C at 1.08 to 1.09 Å", "H6 and H8": "1 O at 1.01 to 1.02 Å, facing 1 N at 1.63 to 1.73 Å (O–H···N 174 to 178°)", "O1 and O2": "1 H at 1.01 to 1.02 Å and 1 C at 1.33 to 1.34 Å", "N1 and N2": "1 N at 1.25 Å and 1 C at 1.41 to 1.42 Å (N–N–C 113 to 114°)", "N3 and N4": "2 C at 1.34 Å (118 to 119° apart)", "Br1 and Br2": "1 C at 1.90 Å"}, "lowest_mixture_of_other_formulas": [{"formula": "C", "share_of_atoms": 0.424}, {"formula": "NH4Br", "space_group": "P-43m", "share_of_atoms": 0.333, "formation_energy_eV_per_atom": -0.6, "structure_is_from": "the Materials Project"}, {"formula": "NH4HCO3", "space_group": "Pccn", "share_of_atoms": 0.139, "formation_energy_eV_per_atom": -0.965, "structure_is_from": "the Materials Project"}, {"formula": "NH4CH2O2N", "space_group": "Ibam", "share_of_atoms": 0.076, "formation_energy_eV_per_atom": -0.731, "structure_is_from": "the Materials Project"}, {"formula": "N2", "space_group": "P4_2/mnm", "share_of_atoms": 0.028, "formation_energy_eV_per_atom": -0.047, "structure_is_from": "the Materials Project"}], "energy_above_that_mixture_meV_per_atom": 353}, "measured": ["Measured at 190 K: a = 9.028 Å, b = 10.265 Å, c = 10.601 Å, α = 75.20°, β = 70.94° and γ = 64.12° (Hutchins et al., CrystEngComm, 2016; COD 7226338). The relaxed volume is 5.4% smaller. In the measured cell, the relaxed fractional coordinates put every atom but H within 0.11 Å of its measured place, and every H within 0.29 Å. A measured place of H is often rough, above all where it was found with X-rays, which hardly see H and put it too near the atom that it is bonded to."], "notes_on_the_results": {"notes": ["DFT reaches this structure both by itself and after a learned potential has taken the relaxation's first steps. No distortion of lower symmetry was looked for, except any that an order of spins or orbitals brings, so the crystal may be unstable against one.", "Its volume ends 5% smaller than in the measured structure from which it began. The calculation leaves out thermal and zero-point expansion.", "The strongest bonds, judged by their lengths, form separate C₁₀H₈N₄ and C₆H₄O₂Br₂ groups, and the shortest contact between those is H–N at 1.63 Å. Between atoms other than H it is O–N at 2.65 Å.", "No moments survive from a start with parallel spins.", "The band gap is indirect, from the zone-boundary point k = (0, 0.5, 0.5) to the zone-boundary point k = (0.5, 0, 0). The least direct gap lies at a point near k = (−0.12, 0.26, 0.18). Here k is in the reciprocal axes of the conventional cell.", "In our tests on crystals of molecules, so narrow a gap in r²SCAN+rVV10 was typically 25 to 40% narrower than HSE06's, which may itself be too narrow."]}, "run_times": {"relaxation_and_ground_state": ["The learned potential PET-MAD, first guess at the structure, which DFT may not use (72 atoms): 70 s on 4 vCPUs (AMD EPYC).", "r²SCAN+rVV10 single point, 2 runs (72 atoms, 12 k-points, spin-polarised): 23 to 24 s each on 16 vCPUs (Intel Xeon).", "r²SCAN+rVV10 relaxation, 5 runs (72 atoms): from 14 s (12 k-points, 8 steps) to 2.0 min (36 k-points, 17 steps) on 16 vCPUs, summing to 3.6 min.", "r²SCAN+rVV10 single point with band energies, 2 runs (72 atoms, 12 k-points): 18 s (bands at 70 k-points) and 28 s (bands at 31 k-points) on 16 vCPUs.", "Together these used 87 vCPU-minutes."]}}